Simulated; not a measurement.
{"formula": "KAcRhO3", "space_group": "C2/m", "property": "band gap", "method": {"name": "HSE06, without phonons or spin–orbit coupling", "program": "dft", "known_error": "In our tests HSE06 left no gap in two magnets that are measured to have one of about 1 eV or more."}, "notes": ["The calculation keeps the crystal's symmetry, so it could miss a gap that needs orbitals or charges to order, or atoms to pair.", "Spin–orbit coupling, which is left out, can open a gap in a partly filled 4d or 5d shell.", "An atomic sphere holds only a third to three quarters of a 4d or 5d ion's spin.", "The remaining notes are on the crystal's structure and ground state.", "Without a U, r²SCAN can turn an insulating oxide or halide with moments into a metal.", "The magnetic orders were compared without spin–orbit coupling, which is strong on Rh, and can change which is lowest.", "r²SCAN can give a metal moments that are too large, or that the real one lacks, and can choose the wrong order."], "structure": {"cell": {"a": 13.859, "b": 3.921, "c": 7.72, "beta": 106.54}, "sites": [["K", "4i", 0.139, 0, 0.0638], ["Rh", "4i", 0.4939, 0, 0.7241], ["Ac", "4i", 0.1514, 0, 0.5884], ["O", "4i", 0.0068, 0, 0.2806], ["O", "4i", 0.336, 0, 0.6353], ["O", "4i", 0.3508, 0, 0.206]], "relaxed_in": "r²SCAN", "starting_structure": "a calculated one from the Alexandria database"}, "values": {"band_gap_eV": 0.0, "sizes_of_the_largest_moments_within_atomic_spheres_μB": {"Rh": 0.6, "O": 0.25}}, "ground_state": {"method": "r²SCAN", "program": "dft", "energy_above_hull_meV_per_atom": 52, "band_gap_eV": 0.0, "band_gap_with_spin_orbit_eV": 0.0, "magnetic_order": "antiferromagnetic"}, "notes_on_the_results": {"notes": ["The remaining notes are on the crystal's structure and ground state.", "Spin–orbit coupling takes the ground state's density of states at the Fermi level from 0.13 to 0.16 per eV per atom."]}, "run_times": {"this_property": ["HSE06 single point with band energies, 2 runs (24 atoms, 15 k-points, bands at 3 k-points, spin-polarised): 50 to 54 s each on 32 vCPUs (Intel Xeon).", "PBEsol+U single point, 2 runs (24 atoms, 8 k-points, spin-polarised): 42 to 65 s each on 4 vCPUs (Intel Xeon).", "PBEsol+U search for the lowest filling of the orbitals (24 atoms, 8 k-points, spin-polarised, light settings): 1.9 min on 4 vCPUs (Intel Xeon).", "Together these used 70 vCPU-minutes."]}}